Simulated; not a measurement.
{"formula": "CaZrIr2Al", "space_group": "I-4m2", "property": "Mössbauer parameters", "of": {"nucleus": "193Ir"}, "method": {"name": "r²SCAN", "program": "dft", "known_error": "These runs use's own PAW data, which differ from the ground state's."}, "notes": ["Spin–orbit coupling is left out, which can move the gradients at and beside Ir. In our tests it moved some heavy elements' by next to nothing, and Bi's in Bi₂Se₃ by over half."], "values": {"sites": {"Ir": {"isomer_shift_mm_per_s": 2.14, "quadrupole_splitting_mm_per_s": -3.37, "Vzz_1e21_V_per_m2": -20.0, "asymmetry": 0.77, "Vzz_axis": "along c (towards a neighbouring Ir)"}}}, "structure": {"cell": {"a": 4.217, "c": 11.363}, "sites": [["Ca", "2a", 0, 0, 0], ["Zr", "2c", 0, 0.5, 0.25], ["Ir", "4e", 0, 0, 0.3877], ["Al", "2d", 0, 0.5, 0.75]], "relaxed_in": "r²SCAN", "starting_structure": "a calculated one from the Alexandria database"}, "ground_state": {"method": "r²SCAN", "program": "dft", "energy_above_hull_meV_per_atom": 27, "magnetic_order": "none"}, "notes_on_the_results": {"notes": ["The parameters are for atoms at rest. Velocities are for the γ ray of 73 keV. The splitting has the sign of eQVzz, for the ground level's tabulated quadrupole moment Q of +751 mb (Stone, IAEA, INDC(NDS)-0833, 2021).", "By Löwdin's projections in the DFT code, Ir's d orbitals hold 8.14 electrons, and dxy + dx²−y² − (dxz + dyz)/2 − dz² is +0.18, with z along the axis of Vzz. These counts move charge from anions to cations, so they compare only between sites with like neighbours, and to about 0.03 electron. A positive imbalance makes Vzz more positive, but uneven p orbitals, which aren't counted, often outweigh it.", "The isomer shift is against Ir metal, from the density at the nucleus by a straight line that is fitted to the measured shifts of 7 sites. So few sites make the known error itself unsure, and five of them are complex ions, which we calculated in salts of our own choice."]}, "run_times": {"this_property": ["r²SCAN single point with electric field gradients (5 atoms, 4,000 k-points): 81 s on 4 vCPUs (Intel Xeon).", "r²SCAN single point with electric field gradients on a coarser k-mesh as a check (5 atoms, 1,944 k-points): 65 s on 4 vCPUs (Intel Xeon).", "r²SCAN single point (5 atoms, 864 k-points): 15 s on 4 vCPUs (AMD EPYC).", "Together these used 11 vCPU-minutes."]}}